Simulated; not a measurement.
{"formula": "Sr2Fe2P2N", "space_group": "C2/m", "property": "Bader charges", "method": {"name": "r²SCAN, with Bader's analysis of the density", "program": "our DFT code", "known_error": "In our tests on over 100 crystals, our DFT code's and VASP's mean charges of an element differed by 0.01 e in the median, and by about 0.3 e at most, in perchlorates, where our DFT code's match a calculation with all the electrons."}, "notes": ["A Bader charge is not an oxidation state: in a salt it's usually smaller, and in an alloy it also counts how the atoms share the space.", "Our own script averages the atoms' charges, and gives any maximum of the density on a bond between two like atoms of a non-metal or metalloid to those atoms.", "The remaining notes are on the crystal's structure and ground state.", "r²SCAN's large moments can open a gap in a chalcogenide or pnictide of Fe, Co or Ni that is really a metal, as FeSe is, though a real gap may also be over twice as wide.", "r²SCAN can choose the wrong magnetic order, or give one to a crystal that really has none."], "caution": "The crystal's structure or ground state is in some doubt; see the notes after the results.", "structure": {"cell": {"a": 11.197, "b": 3.865, "c": 7.058, "beta": 122.39}, "sites": [["Sr", "4i", 0.4461, 0, 0.698], ["Fe", "4i", 0.1843, 0, 0.069], ["P", "4i", 0.191, 0, 0.7409], ["N", "2a", 0, 0, 0]], "relaxed_in": "r²SCAN", "starting_structure": "a calculated one from the Alexandria database"}, "values": {"mean_charges_e": {"Sr": 1.44, "Fe": 0.74, "P": -1.39, "N": -1.57}, "mean_basin_volumes_Å3": {"Sr": 18.0, "Fe": 12.1, "P": 26.9, "N": 14.9}}, "ground_state": {"method": "r²SCAN", "program": "our DFT code", "energy_above_hull_meV_per_atom": 0, "magnetic_order": "antiferromagnetic"}, "notes_on_the_results": {"notes": ["The remaining notes are on the crystal's structure and ground state.", "In its magnetic order, a distortion shifts atoms by up to 0.02 Å, which is averaged out in the structure that is given."]}, "run_times": {"this_property": ["Our DFT code, r²SCAN single point with Bader charges (28 atoms, 96 k-points, spin-polarised): 51 s on 16 vCPUs (AMD EPYC)."]}}